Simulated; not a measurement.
{"formula": "CuNiFe2Cr8S16", "space_group": "R3m", "property": "magnetic ground state among collinear orders", "method": {"name": "r²SCAN", "program": "dft", "known_error": "On insulators without a U in our tests, it told rightly whether a magnet has a net moment or is an antiferromagnet in 124 of 135, missed measured ordered moments by 0.4 μB on average, and gave an order to 9 of 22 that really have none. Its competing phases and elements may have used any of our builds. Put on one zero, their energies agreed within 0.13 meV per atom in nine of ten, but about one magnetic run in fifty ended in another state."}, "notes": ["The moments are spins alone, and a site's is that within a sphere whose radius is about 0.4 of its atom's shortest bond.", "A label such as Fe1 counts that element's sites, in the structure's order.", "r²SCAN's large moments can open a gap in a chalcogenide or pnictide of Fe, Co or Ni that is really a metal, as FeSe is, though a real gap may also be over twice as wide."], "caution": "Some of these results are doubtful; see the notes after them.", "structure": {"cell": {"a": 7.012, "c": 34.177}, "sites": [["Cu", "3a", 0, 0, 0.0004], ["Ni", "3a", 0, 0, 0.5013], ["Fe", "3a", 0, 0, 0.1251], ["Fe", "3a", 0, 0, 0.6253], ["Cr", "3a", 0, 0, 0.3136], ["Cr", "3a", 0, 0, 0.8133], ["Cr", "9b", 0.1637, 0.8363, 0.396], ["Cr", "9b", 0.1639, 0.8361, 0.8954], ["S", "3a", 0, 0, 0.1914], ["S", "3a", 0, 0, 0.4348], ["S", "3a", 0, 0, 0.6919], ["S", "3a", 0, 0, 0.9335], ["S", "9b", 0.1569, 0.8431, 0.2695], ["S", "9b", 0.1567, 0.8433, 0.7697], ["S", "9b", 0.177, 0.823, 0.5214], ["S", "9b", 0.1777, 0.8223, 0.0225]], "relaxed_in": "r²SCAN", "starting_structure": "a calculated one from the Materials Project"}, "values": {"magnetic_order": "ferrimagnetic", "kind_of_order_is_decided_in_this_method": true, "net_moment_μB_per_formula_unit": 13.0, "magnetisation_T": 0.31, "site_moments_μB": {"Cu": -0.11, "Ni": -1.1, "Fe1": -3.46, "Fe2": -3.44, "Cr1": 2.7, "Cr2": 2.68, "Cr3": 2.69, "Cr4": 2.72, "S1": -0.14, "S2": -0.14, "S3": -0.14, "S4": -0.11, "S5": -0.14, "S6": -0.13, "S7": -0.12, "S8": -0.11}, "list_of_orders": [{"order": "the ground state's order (spins opposed in none of the Cr1–Cr3 pairs at 3.44 Å, none of the Cr4–Cr4 pairs at 3.46 Å, none of the Cr1–Cr4 pairs at 3.59 Å, all of the Cr4–Ni pairs at 4.10 Å and all of the Cr3–Fe2 pairs at 4.13 Å)", "energy_meV_per_magnetic_atom": -111}, {"order": "Fe opposed to Ni and Cr (spins opposed in none of the Cr1–Cr3 pairs at 3.44 Å, none of the Cr4–Cr4 pairs at 3.46 Å, none of the Cr1–Cr4 pairs at 3.59 Å, none of the Cr4–Ni pairs at 4.10 Å and all of the Cr3–Fe2 pairs at 4.13 Å) (0.8 μB on Ni)", "energy_meV_per_magnetic_atom": -97}, {"order": "spins opposed in all of the Cr1–Cr3 pairs at 3.44 Å, none of the Cr4–Cr4 pairs at 3.46 Å, all of the Cr1–Cr4 pairs at 3.59 Å, all of the Cr4–Ni pairs at 4.10 Å and all of the Cr3–Fe2 pairs at 4.13 Å", "energy_meV_per_magnetic_atom": -94}, {"order": "Fe and Cr opposed to Ni (spins opposed in none of the Cr1–Cr3 pairs at 3.44 Å, none of the Cr4–Cr4 pairs at 3.46 Å, none of the Cr1–Cr4 pairs at 3.59 Å, all of the Cr4–Ni pairs at 4.10 Å and none of the Cr3–Fe2 pairs at 4.13 Å)", "energy_meV_per_magnetic_atom": -24}, {"order": "parallel spins", "energy_meV_per_magnetic_atom": 0}]}, "ground_state": {"method": "r²SCAN", "program": "dft", "energy_above_hull_meV_per_atom": 0}, "notes_on_the_results": {"notes": ["By their coarse meshes of k-points, the list's energies can be several meV off.", "Spins are parallel out to 3.57 Å, and opposed in all of the Cr4–Ni pairs at 4.08 Å and in all of the Cr4–Fe1 pairs at 4.10 Å.", "This is the lowest state found from 145 collinear starts. The list's distances and energies, per Ni or Fe or Cr atom, are from rougher runs with fewer k-points, on the structure relaxed from parallel spins. With the two compared states relaxed and with the full k-points, this state lies 115 meV per Ni or Fe or Cr atom below parallel spins. The list leaves out further states, from −93 up."]}}